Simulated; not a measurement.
{"reaction": "[WO₂F₂(H₂O)₂] + H⁺ + e⁻ ⇌ [WOF₂(OH)(H₂O)₂]", "what": "Reduction of W(VI) with 2 × fluoride, at a net charge of 0, to W(V), with a proton for each electron", "ligand": {"name": "fluoride", "as_a_neutral_molecule": "HF", "SMILES_without_its_movable_protons,_and_with_its_donors_numbered": "[F-:1]"}, "about": "An equilibrium in water at 25 °C and infinite dilution, of the sort that decides what wet etches, cleans and polishes dissolve and keep in solution. A complex here has one central atom, and is given in its lowest form found, with whatever number of bound waters that has. Ions and ligands are crossed to fill series, so many of these species would really precipitate, polymerise or react further, or form too slowly to be seen, and none of that is considered.", "series": ["Reduction of M(VI) with 2 × fluoride, at a net charge of 0, to M(V), with a proton for each electron", "Reduction of W(VI) with 2 × L, at a net charge of 0, to W(V), with a proton for each electron", "Reduction of W(VI) with n × fluoride, at a net charge of 0, to W(V), with a proton for each electron", "Reduction of W(VI) with 2 × fluoride, at a net charge of q, to W(V), with a proton for each electron"], "method": {"solvent": "There are two models of the water, both inside a continuum. The fuller one gives each solute 12 explicit outer waters, beyond any that are bound to its centre. The other has no outer waters. The continuum has no hydrogen bonds, and hydrates small or highly charged ions too weakly, so without outer waters a reaction that neutralises charge is often too favourable by many powers of ten.", "structures": "The learned potential OrbMol-v2, with a cheap continuum and corrections from DFT, searched the number of bound waters, the donors, the protons' places, the shape and the conformation. The lowest forms were then relaxed in B3LYP-D4 by PySCF, in C-PCM water with SMD's radii, with def2-SVP on H to F, def2-TZVP on heavier atoms (less the main groups' f functions), and diffuse functions on N, chalcogens and halogens. They were ranked by their free energy in ωB97M-V, the main method, less 8 kJ/mol for each bound water, which is our estimate of its gain from outer waters. The lowest was given outer waters, as were any close second and any likely form with one or two more bound waters, which may last only among outer ones. The lowest of those was then taken, by that method and the potential's vibrations, or by DFT's own where those were in doubt. It's used in every method. The model with no outer waters uses the form from which that cluster was begun, which needn't be its own lowest. Except under its clusters, a species is described below as it is with no outer waters.", "outer_waters": "The learned potential searched about 250 arrangements of the outer waters on that form, and B3LYP-D4 relaxed the whole of the likeliest cluster in which the solute keeps its protons and ligands. Its vibrations are from one-sided differences of DFT's forces, less the potential's estimate of their anharmonic error. A solute X has the chemical potential of X(H₂O)₁₂, less that of (H₂O)₁₂ at a twelfth of the liquid's concentration. One minimum so stands for the liquid's many arrangements. Bound waters may come off as it relaxes, which leaves more than 12 outer ones, and those further ones are subtracted at water's own chemical potential. The solute's conformation isn't searched again among the waters, so it may keep an inner hydrogen bond that they would really open. A free ligand, or an ion with only water's ligands, usually has the mean of two or three independent searches. Any CCSD(T) value with outer waters is ωB97M-V's, plus what CCSD(T) changes in the reaction without them, in which each proton is for this counted as H₃O⁺ less H₂O. There is none if a species has another form among the waters.", "free_energies": "All methods share the terms for nuclear motion: a rigid rotor with B3LYP-D4's unscaled harmonic vibrations, from differences of its forces, with Grimme's free-rotor entropy for modes under about 100 cm⁻¹. Small imaginary wavenumbers, which waters' nearly free turns often give, count as real. The terms include the spin's multiplicity and the symmetry number, which for a complex and its clusters is that of its donors on the nearest ideal polyhedron, halved if it's chiral and its ligand isn't. A linear complex has the whole molecule's, if that is larger. Other forms, conformers and orbital degeneracy aren't counted. Solutes are at 1 mol/L, and water is the pure liquid.", "stand_ins": "So it searched again, with a closed-shell element standing in for the centre, for the outer waters of [WO₂F₂(H₂O)₂], and for the outer waters of [WOF₂(OH)(H₂O)₂]. DFT relaxed both results with the real element, and the second was taken if it was clearly lower or a new form.", "energies": "Final energies are single points by PySCF, in the def2-TZVPD basis with density fitting, in SMD's continuum of water at 25 °C, with SMD18's radii for Br and I and at least 2 Å for each metal. Elements past Kr have def2's scalar-relativistic core potentials, and there is no other relativity, no spin–orbit coupling and no counterpoise correction. The second continuum is C-PCM, with 1.2 times the van der Waals radii (1.32 Å for H, and at least 2.4 Å for metals) and no surface tensions. The values in a vacuum are on the same structures. There most ions with two or more negative charges don't bind their last electrons, which only the basis holds in. Open shells are unrestricted. Several fillings of the centre's open shell were tried where its levels lie close.", "water": "With outer waters, a water molecule's chemical potential is the step from (H₂O)₁₂ to (H₂O)₁₃, by the means of about 16 searches of each. Without them, it's that of one molecule in the continuum, at 55.34 mol/L.", "electrons": "The electron is at the standard hydrogen electrode, with H₂ gas at 1 bar calculated in the same method.", "properties": "Charges, spins and Wiberg's bond orders are of ωB97M-V's orbitals in SMD, in intrinsic atomic orbitals that are built on the free atoms' Hartree–Fock orbitals. The frontier levels are that calculation's too, where the lowest empty one is often a diffuse state, and the dipole is about the centre of mass.", "tests": "Of 464 species that were searched again with twice the starts, 13 came out over 14 kJ/mol lower with outer waters, which is 2.5 powers of ten in a constant, and 13 as much higher. The largest fall was 25 kJ/mol. Of 925 searches of outer waters on ions that had several, 1 ended over 25 kJ/mol above their middle one, or the lower of two. Such a stray is left out, but wouldn't be noticed in a complex with a ligand, which nearly always has only one. In 189 reactions with no outer waters, ωB97M-V/def2-QZVPPD was 2.9 kJ/mol from the main method on average (4.2% of their free energies' mean size). In 189 reactions with no outer waters, ωB97M-V by Psi4 was 0.9 kJ/mol from the main method on average (1.3% of their free energies' mean size).", "runs": "The runs below include those on rival forms, whose warnings needn't apply to the forms that are used."}, "results": [{"model": "with 12 outer waters", "equation": "[WO₂F₂(H₂O)₂] + H⁺ + e⁻ ⇌ [WOF₂(OH)(H₂O)₂]", "known_error": "Against 76 potentials that were measured, or follow from measured constants, ωB97M-V's values with 12 outer waters were 0.20 V off on average (34% of their mean size), with a mean error of +0.12. The other methods' average misses were: PBE0-D3(BJ) 0.19, r²SCAN-D4 0.31, CCSD(T) 0.08 (on 12). Between like-charged cases that differ only in the ion or the ligand, the 104 changes were off by 35% of their measured mean size, and 96% of the 83 of 0.2 V or more had the right sign. Within one oxidation state, the 46 changes were off by 14% of their measured mean size, and 100% of the 35 of 0.2 V or more had the right sign. The check of ωB97M-V, whose marks were 0.3 V, 50% and 85%, was passed. For the 4 with this case's charges, the mean error was +0.08. Too few have this ion or this ligand to give an error for those.", "scatter": "Independent searches of one solute's outer waters scatter by about 6 kJ/mol, which here is a standard deviation of about 0.08 in the value.", "standard potential against the hydrogen electrode, in V": {"ωB97M-V": -0.39, "PBE0-D3(BJ)": -0.55, "r²SCAN-D4": -0.84}, "agreement": "The 3 methods agree in sign, and span 0.45, or 115% of ωB97M-V's value. They share the structures and the model of the water, whose errors aren't in that spread."}, {"model": "with no outer waters", "equation": "[WO₂F₂(H₂O)₂] + H⁺ + e⁻ ⇌ [WOF₂(OH)(H₂O)₂]", "known_error": "Against 76 potentials that were measured, or follow from measured constants, ωB97M-V's values with no outer waters were 0.47 V off on average (83% of their mean size), with a mean error of +0.43. The other methods' average misses were: PBE0-D3(BJ) 0.36, r²SCAN-D4 0.27, LC-ωPBE-D3(BJ) 0.44, CCSD(T) 0.29 (on 12). Between like-charged cases that differ only in the ion or the ligand, the 104 changes were off by 29% of their measured mean size, and 99% of the 83 of 0.2 V or more had the right sign. Within one oxidation state, the 46 changes were off by 18% of their measured mean size, and 100% of the 35 of 0.2 V or more had the right sign. The check of ωB97M-V, whose marks were 0.3 V, 50% and 85%, was missed. For the 4 with this case's charges, the mean error was +0.25. Too few have this ion or this ligand to give an error for those.", "standard potential against the hydrogen electrode, in V": {"ωB97M-V": -0.43, "PBE0-D3(BJ)": -0.54, "r²SCAN-D4": -0.84, "LC-ωPBE-D3(BJ)": -0.35}, "agreement": "The 4 methods agree in sign, and span 0.49, or 114% of ωB97M-V's value. They share the structures and the model of the water, whose errors aren't in that spread.", "in_another_continuum": {"ωB97M-V in C-PCM": -0.46}}], "change_per_unit_of_pH_V": -0.059, "free_energy's_parts_kJ_per_mol, with H₂ as the reductant": {"ωB97M-V energy in a vacuum": 67.7, "ωB97M-V SMD solvation": -48.2, "B3LYP-D4 nuclear motion, with spin and symmetry": 22.0, "total with no outer waters": 41.5, "ωB97M-V change to the model with outer waters": -3.5, "total with 12 outer waters": 38.0}, "species": [{"species": "[WO₂F₂(H₂O)₂]", "spin": "singlet", "coordination_number": 6, "shape": "distorted octahedral", "opposite_each_other": ["F and F", "H₂O and O", "H₂O and O"], "bonds_to_the_centre": [{"donor": "F", "B3LYP-D4_lengths_Å": [1.911, 1.913], "ωB97M-V_bond_orders": [0.63, 0.62]}, {"donor": "O", "B3LYP-D4_lengths_Å": [1.725, 1.725], "ωB97M-V_bond_orders": [1.71, 1.72]}, {"donor": "H₂O", "B3LYP-D4_lengths_Å": [2.291, 2.327], "ωB97M-V_bond_orders": [0.23, 0.21]}], "ωB97M-V_charges_e": {"W": 2.15, "F, on average": -0.55, "O, on average": -0.68, "H₂O, on average": 0.16}, "most_positive_proton": {"on": "O", "ωB97M-V_charge_e": 0.445, "B3LYP-D4_bond_length_Å": 0.973}, "ωB97M-V_levels_eV": {"highest filled": -11.075, "lowest empty": 0.6}, "ωB97M-V_dipole_D": 12.8, "ωB97M-V_SMD_solvation_energy_kJ_per_mol": -151.1, "B3LYP-D4_zero_point_energy_kJ_per_mol": 157.2, "symmetry_number": 2, "searched": {"relaxations by the learned potential": 264, "constitutions ranked by DFT": 15, "forms that DFT began to relax": 6}, "other_forms": [{"form": "[WOF₂(OH)₂(H₂O)]", "spin": "singlet", "shape": "octahedral", "donors": {"F": 2, "H₂O": 1, "OH": 2, "O": 1}, "free_energy_above_it_with_no_outer_waters_kJ_per_mol": {"ωB97M-V": 4.7, "PBE0-D3(BJ)": 3.3, "r²SCAN-D4": 0.8, "LC-ωPBE-D3(BJ)": 2.3}}], "B3LYP-D4_harmonic_wavenumbers_cm⁻¹": "96 120 144 165 176 205 210 217 273 286 295 308 352 388 450 581 593 627 632 914 991 1581 1588 3735 3740 3809 3813", "B3LYP-D4_atoms_Å": "W 0.000 0.000 0.000; F 1.276 1.212 -0.751; F -0.961 -0.673 1.509; O -1.349 0.437 -0.983; O 0.557 -1.479 -0.690; O -0.210 1.850 1.336; O 1.733 -0.272 1.529; H -0.435 1.731 2.274; H 0.491 2.523 1.305; H 2.555 -0.640 1.163; H 1.996 0.497 2.063", "forms_compared_with_outer_waters": {"about": "Each is from its own search, and as DFT left it. Their free energies are by ωB97M-V and the learned potential's vibrations, and are unsure by about 10 kJ/mol. ", "forms": [{"form": "[WO₂F₂(H₂O)₂]", "spin": "singlet", "shape": "octahedral", "donors": {"F": 2, "O": 2, "H₂O": 2}, "free_energy_kJ_per_mol": 0}, {"form": "[WOF₂(OH)₂(H₂O)]", "spin": "singlet", "shape": "octahedral", "donors": {"F": 2, "H₂O": 1, "OH": 2, "O": 1}, "free_energy_kJ_per_mol": 17}]}, "its_clusters_with_outer_waters": [{"hydrogen_bonds_given_to_the_outer_waters": 4, "hydrogen_bonds_taken_from_them": 3, "ωB97M-V_charge_on_them_e": 0.24, "B3LYP-D4_bonds_to_the_centre_Å": {"F": [1.914, 1.916], "O": [1.738, 1.74], "H₂O": [2.189, 2.255]}, "ωB97M-V_chemical_potential_less_that_with_no_outer_waters_kJ_per_mol": -12.5}], "the_first_cluster's_B3LYP-D4_atoms_Å": "W 0.000 0.000 0.000; F 1.723 0.706 -0.452; F -1.411 -0.542 1.174; O -0.910 1.107 -0.984; O 0.045 -1.452 -0.957; O 0.202 1.422 1.651; O 1.262 -1.170 1.458; H 0.032 1.096 2.592; H 0.996 2.034 1.678; H 1.946 -1.750 1.012; H 1.699 -0.793 2.273; O 4.267 1.200 2.385; H 3.643 1.875 2.035; H 4.470 0.594 1.634; O 2.495 -0.319 3.669; H 2.942 -1.051 4.121; H 3.215 0.255 3.279; O 4.900 -0.671 0.451; H 4.901 -0.341 -0.460; H 4.285 -1.438 0.440; O -1.602 -1.777 4.204; H -1.133 -2.433 3.633; H -1.621 -2.177 5.086; O -0.091 0.548 4.107; H 0.837 0.231 4.156; H -0.641 -0.272 4.152; O 3.065 -2.795 0.404; H 2.884 -3.571 0.999; H 2.835 -3.087 -0.491; O 2.154 4.082 -0.801; H 2.403 5.014 -0.889; H 1.177 4.055 -0.972; O 2.274 -4.754 2.104; H 2.768 -4.794 2.937; H 1.405 -4.346 2.337; O -0.114 -3.367 2.476; H 0.346 -2.549 2.180; H -0.607 -3.636 1.664; O 2.308 3.034 1.663; H 2.303 3.482 0.771; H 2.238 3.746 2.317; O -0.543 3.864 -1.200; H -0.734 2.904 -1.105; H -1.024 4.285 -0.470; O -1.253 -3.807 -0.014; H -0.792 -3.051 -0.433; H -0.908 -4.591 -0.469"}, {"species": "[WOF₂(OH)(H₂O)₂]", "spin": "doublet", "spins_tried": ["doublet"], "ωB97M-V_⟨S²⟩": 0.754, "coordination_number": 6, "shape": "distorted octahedral", "opposite_each_other": ["F and H₂O", "F and OH", "H₂O and O"], "bonds_to_the_centre": [{"donor": "F", "B3LYP-D4_lengths_Å": [1.943, 1.978], "ωB97M-V_bond_orders": [0.61, 0.54]}, {"donor": "O", "B3LYP-D4_lengths_Å": [1.715], "ωB97M-V_bond_orders": [1.82]}, {"donor": "OH", "B3LYP-D4_lengths_Å": [1.958], "ωB97M-V_bond_orders": [0.74]}, {"donor": "H₂O", "B3LYP-D4_lengths_Å": [2.14, 2.349], "ωB97M-V_bond_orders": [0.37, 0.2]}], "ωB97M-V_charges_e": {"W": 1.99, "F, on average": -0.6, "H₂O, on average": 0.18, "OH": -0.48, "O": -0.67}, "ωB97M-V_spin_on_the_centre": 0.94, "most_positive_proton": {"on": "O", "ωB97M-V_charge_e": 0.454, "B3LYP-D4_bond_length_Å": 0.974}, "ωB97M-V_levels_eV": {"highest filled": -7.973, "lowest empty": 0.634}, "ωB97M-V_dipole_D": 15.98, "ωB97M-V_SMD_solvation_energy_kJ_per_mol": -199.3, "B3LYP-D4_zero_point_energy_kJ_per_mol": 183.9, "symmetry_number": 0.5, "searched": {"relaxations by the learned potential": 132, "constitutions ranked by DFT": 7, "forms that DFT began to relax": 7}, "other_forms": [{"form": "[WOF₂(OH)(H₂O)]", "spin": "doublet", "shape": "trigonal bipyramidal", "donors": {"F": 2, "H₂O": 1, "OH": 1, "O": 1}, "free_energy_above_it_with_no_outer_waters_kJ_per_mol": {"ωB97M-V": 7.6, "PBE0-D3(BJ)": 1.8, "r²SCAN-D4": 7.4, "LC-ωPBE-D3(BJ)": 4.8}}], "B3LYP-D4_harmonic_wavenumbers_cm⁻¹": "100 133 149 159 176 185 195 219 236 258 266 269 343 346 368 436 513 552 580 604 716 968 971 1573 1612 3707 3748 3766 3778 3826", "B3LYP-D4_atoms_Å": "W 0.000 0.000 0.000; F 0.646 0.568 1.743; F -1.839 0.111 0.720; O -0.868 -0.047 -1.956; O 1.641 0.754 -0.757; O -0.624 2.256 -0.194; O 0.297 -1.688 0.071; H -0.418 0.398 -2.697; H -1.824 0.102 -2.065; H 1.697 0.845 -1.722; H -1.569 2.463 -0.282; H -0.163 2.792 -0.860", "its_clusters_with_outer_waters": [{"hydrogen_bonds_given_to_the_outer_waters": 5, "hydrogen_bonds_taken_from_them": 4, "ωB97M-V_charge_on_them_e": 0.25, "B3LYP-D4_bonds_to_the_centre_Å": {"F": [1.95, 1.984], "O": [1.734], "OH": [1.96], "H₂O": [2.102, 2.286]}, "ωB97M-V_chemical_potential_less_that_with_no_outer_waters_kJ_per_mol": -16.1}], "the_first_cluster's_B3LYP-D4_atoms_Å": "W 0.000 0.000 0.000; F 0.556 0.285 1.848; F -1.855 0.266 0.651; O -0.641 0.235 -1.988; O 1.835 0.471 -0.501; O -0.320 2.263 -0.074; O -0.019 -1.730 -0.115; H -0.164 0.836 -2.638; H -1.628 0.283 -2.150; H 2.114 0.348 -1.441; H -1.261 2.479 -0.328; H 0.250 2.773 -0.710; O -2.864 -2.307 -1.005; H -1.929 -2.248 -0.733; H -2.894 -3.049 -1.628; O 5.533 0.995 2.030; H 4.748 1.427 1.612; H 6.058 0.669 1.284; O 0.676 1.782 -3.644; H 0.889 2.574 -3.086; H 0.208 2.110 -4.427; O -2.859 2.688 -0.870; H -3.091 1.837 -1.299; H -2.942 3.354 -1.570; O 2.583 -0.180 -3.093; H 2.088 -1.028 -3.020; H 1.956 0.452 -3.501; O 3.315 2.192 0.948; H 3.509 2.940 0.341; H 2.798 1.543 0.401; O 1.230 -2.580 -2.583; H 0.518 -2.781 -3.210; H 0.770 -2.360 -1.748; O -3.270 0.159 -2.138; H -3.683 0.083 -3.012; H -3.267 -0.754 -1.753; O 1.142 3.528 2.077; H 0.456 3.187 1.470; H 1.942 3.019 1.802; O 1.118 3.729 -1.836; H 0.652 4.562 -2.006; H 2.013 3.990 -1.496; O 3.442 4.462 -0.663; H 4.173 4.904 -1.121; H 3.065 5.121 -0.023; O 2.142 5.923 1.214; H 1.442 6.483 0.846; H 1.680 5.114 1.554"}], "run_times": ["a search by a learned potential (OrbMol-v2, with a cheap continuum), with single points by B3LYP-D4 in C-PCM water in PySCF, 2 runs (3 to 14 atoms): 18 to 130 s each on 8 vCPUs (AMD EPYC).", "relaxation of the likeliest forms by B3LYP-D4 in C-PCM water, in PySCF, 3 runs (11 to 12 atoms): 109 to 304 s each on 8 vCPUs (AMD EPYC, Intel Xeon).", "a search by a learned potential (OrbMol-v2, with a cheap continuum), with single points and forces by B3LYP-D4 in C-PCM water in PySCF, 2 runs (12 to 14 atoms): 149 to 220 s each on 8 vCPUs (AMD EPYC).", "relaxation of the likeliest forms by B3LYP-D4 in C-PCM water, in PySCF (3 atoms): 17 s on 4 vCPUs (AMD EPYC).", "vibrations by B3LYP-D4 in C-PCM water, in PySCF, 6 runs (2 to 11 atoms): 5 to 274 s each on 4 vCPUs (AMD EPYC, Intel Xeon).", "def2-TZVPD single points in PySCF, in four functionals in SMD water, and in ωB97M-V also in C-PCM and a vacuum, 11 runs (2 to 12 atoms): 5 to 326 s each on 4 vCPUs (AMD EPYC).", "a search for forms with more bound waters by a learned potential (OrbMol-v2, with a cheap continuum), with single points by B3LYP-D4 in C-PCM water in PySCF (14 atoms): 34 s on 8 vCPUs (AMD EPYC).", "a search of outer waters by a learned potential (OrbMol-v2, with a cheap continuum), 3 runs (47 to 48 atoms): 465 to 797 s each on 32 vCPUs (AMD EPYC, Intel Xeon).", "relaxation with outer waters by B3LYP-D4 in C-PCM water, in PySCF, 6 runs (47 to 48 atoms): 449 to 1,238 s each on 16 vCPUs (AMD EPYC, Intel Xeon).", "a search of outer waters by a learned potential (OrbMol-v2, with a cheap continuum), with a closed-shell stand-in for the centre, 3 runs (47 to 48 atoms): 715 to 1,204 s each on 32 vCPUs (AMD EPYC, Intel Xeon).", "def2-TZVPD single points in PySCF, in three functionals in SMD water, 3 runs (47 to 48 atoms): 1,007 to 1,471 s each on 16 vCPUs (AMD EPYC).", "vibrations with outer waters by B3LYP-D4 in C-PCM water, in PySCF, 4 runs (47 to 48 atoms): 1,155 to 1,966 s each on 32 vCPUs (AMD EPYC).", "vibrations by B3LYP-D4 in C-PCM water, in PySCF (12 atoms): 176 s on 16 vCPUs (AMD EPYC).", "relaxation by B3LYP-D4 in C-PCM water, in PySCF (2 atoms): 17 s on 4 vCPUs (AMD EPYC)."]}